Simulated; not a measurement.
{"formula": "Ba2BS6", "space_group": "P2_1/c", "property": "spin–orbit splittings at the band edges", "method": {"name": "r²SCAN with spin–orbit coupling", "program": "dft", "known_error": "In our tests on 11 semiconductors with no atom heavier than tellurium, r²SCAN's split-off energies were typically 5% under the measured ones (in Carrier and Wei, arXiv:cond-mat/0403409), while its gaps are usually too narrow, and its spin splittings have had only one test against measurement (Sakano et al., arXiv:1205.3005)."}, "notes": ["The bands, and so the gap, were made self-consistent with spin–orbit coupling, with no atom moved.", "The crystal has an inversion, which with time reversal keeps every level twofold, so no band's spins are split.", "Coordinates of k are in the reciprocal axes of the conventional cell.", "The remaining notes are on the crystal's structure and ground state.", "The gap in r²SCAN+rVV10 is typically 20 to 30% too narrow, by our tests."], "values": {"r²SCAN_gap_without_the_coupling_eV": 2.48, "r²SCAN_gap_with_the_coupling_eV": 2.48, "valence_top_at": "near k = (0.33, 0.17, 0)", "conduction_bottom_at": "Γ", "valence_spin_splitting_meV": 0, "valence_spin_splitting_coefficient_α_eV_Å": 0, "conduction_spin_splitting_meV": 0, "conduction_spin_splitting_coefficient_α_eV_Å": 0}, "structure": {"cell": {"a": 9.151, "b": 13.025, "c": 16.758, "beta": 115.18}, "sites": [["Ba", "4e", 0.0018, 0.2134, 0.2229], ["Ba", "4e", 0.1779, 0.0285, 0.6255], ["Ba", "4e", 0.3285, 0.5272, 0.6587], ["Ba", "4e", 0.4644, 0.2504, 0.5105], ["B", "4e", 0.2151, 0.0163, 0.4182], ["B", "4e", 0.4016, 0.2489, 0.7422], ["S", "4e", 0.0405, 0.5576, 0.7135], ["S", "4e", 0.0971, 0.0991, 0.9157], ["S", "4e", 0.1064, 0.1303, 0.4251], ["S", "4e", 0.1913, 0.6102, 0.9521], ["S", "4e", 0.2159, 0.64, 0.4791], ["S", "4e", 0.2564, 0.2172, 0.1326], ["S", "4e", 0.2929, 0.0023, 0.9592], ["S", "4e", 0.344, 0.62, 0.2975], ["S", "4e", 0.3499, 0.1621, 0.8101], ["S", "4e", 0.359, 0.0553, 0.3741], ["S", "4e", 0.3875, 0.7085, 0.2057], ["S", "4e", 0.4793, 0.5718, 0.8591]], "relaxed_in": "r²SCAN+rVV10", "starting_structure": "a measured one from the Crystallography Open Database"}, "ground_state": {"method": "r²SCAN+rVV10", "program": "dft", "energy_above_hull_meV_per_atom": 6, "magnetic_order": "none"}, "notes_on_the_results": {"notes": ["Without the coupling, neither edge is a threefold level that lies clear of the other bands, so no split-off energy is given."]}, "run_times": {"this_property": ["r²SCAN single point (72 atoms, 6 k-points): 47 s on 4 vCPUs (Intel Xeon 6975P-C).", "r²SCAN single point (72 atoms, 24 k-points): 3 s on one H100 GPU.", "r²SCAN single point with band energies, 2 runs (72 atoms, 6 k-points): 60 s (bands at 40 k-points) and 1.7 min (bands at 48 k-points) on 16 vCPUs.", "r²SCAN+SOC single point with band energies (72 atoms, 6 k-points, with a search for the band edges over many further k-points): 3.8 min on 16 vCPUs (AMD EPYC).", "Together these used 1.8 vCPU-hours and 3 s of an H100."]}}